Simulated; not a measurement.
{"formula": "Ba2AgZrS5", "space_group": "Cmc2_1", "property": "Bader charges", "method": {"name": "r²SCAN+rVV10, with Bader's analysis of the density", "program": "our DFT code", "known_error": "In our tests on over 100 crystals, our DFT code's and VASP's mean charges of an element differed by 0.01 e in the median, and by about 0.3 e at most, in perchlorates, where our DFT code's match a calculation with all the electrons."}, "notes": ["Sites are numbered by element in the order of the structure's list, and are given only where an element's atoms differ by 0.05 e or more.", "A Bader charge is not an oxidation state: in a salt it's usually smaller, and in an alloy it also counts how the atoms share the space.", "Our own script averages the atoms' charges, and gives any maximum of the density on a bond between two like atoms of a non-metal or metalloid to those atoms.", "Electrons between the atoms, as in an electride, count as an atom's unless the density has a maximum there."], "structure": {"cell": {"a": 3.936, "b": 18.018, "c": 12.677}, "sites": [["Ag", "4a", 0, 0.0383, 0], ["Ba", "4a", 0, 0.3702, 0.1387], ["Ba", "4a", 0, 0.3844, 0.7583], ["Zr", "4a", 0, 0.2917, 0.4394], ["S", "4a", 0, 0.0033, 0.6785], ["S", "4a", 0, 0.1544, 0.4453], ["S", "4a", 0, 0.1963, 0.0762], ["S", "4a", 0, 0.2104, 0.8042], ["S", "4a", 0, 0.4386, 0.396]], "relaxed_in": "r²SCAN+rVV10", "starting_structure": "a calculated one from the Alexandria database"}, "values": {"mean_charges_e": {"Ag": 0.43, "Ba": 1.47, "Zr": 2.21, "S": -1.12}, "charges_of_unlike_sites_e": {"S1": -1.06, "S2": -1.25, "S3": -1.25, "S4": -1.23, "S5": -0.79}, "mean_basin_volumes_Å3": {"Ag": 20.6, "Ba": 25.3, "Zr": 12.9, "S": 28.1}}, "ground_state": {"method": "r²SCAN+rVV10", "program": "our DFT code", "energy_above_hull_meV_per_atom": 87, "magnetic_order": "none"}, "run_times": {"this_property": ["Our DFT code, r²SCAN+rVV10 single point with Bader charges (18 atoms, 240 k-points): 35 s on 16 vCPUs (AMD EPYC)."]}}